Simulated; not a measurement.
{"formula": "TlCuZrTeS2", "space_group": "Cmcm", "property": "electric field gradients and quadrupole couplings", "method": {"name": "r²SCAN+rVV10", "program": "dft", "known_error": "In our tests on 74 crystals, 83 quadrupole couplings of various elements lay typically 10% from the measured ones, and within 25% four times in five, though small ones can be far off."}, "notes": ["The gradients are for atoms at rest. Vzz is the tensor's principal value of largest size. A coupling is the size of eQVzz/h, for the isotope's tabulated quadrupole moment Q (Stone, IAEA, INDC(NDS)-0833, 2021).", "Spin–orbit coupling is left out, which can move the gradients at and beside Tl and Te. In our tests it moved some heavy elements' by next to nothing, and Bi's in Bi₂Se₃ by over half.", "We haven't compared a gradient at Tl with measurement, so the known error doesn't cover it.", "The remaining notes are on the crystal's structure and ground state.", "r²SCAN+rVV10 puts Cu's and Ag's filled d levels too high, so such a compound's gap is typically 0.6 to 1.1 eV too narrow, and can close."], "caution": "Some of these results are doubtful; see the notes after them.", "structure": {"cell": {"a": 3.801, "b": 15.16, "c": 10.348}, "sites": [["Tl", "4c", 0, 0.2197, 0.25], ["Cu", "4c", 0, 0.5266, 0.25], ["Zr", "4a", 0, 0, 0], ["Te", "4c", 0, 0.9098, 0.25], ["S", "8f", 0, 0.3924, 0.5651]], "relaxed_in": "r²SCAN+rVV10", "starting_structure": "a calculated one from the Open Quantum Materials Database"}, "values": {"sites": {"Tl": {"Vzz_1e21_V_per_m2": 8.06, "asymmetry": 0.85}, "Cu": {"Vzz_1e21_V_per_m2": 1.85, "asymmetry": 0.25, "Vzz_axis": "along a", "isotope": "63Cu", "quadrupole_coupling_size_MHz": 9.84, "highest_NQR_line_MHz": 4.97}, "Zr": {"Vzz_1e21_V_per_m2": 5.12, "asymmetry": 0.29, "isotope": "91Zr", "quadrupole_coupling_size_MHz": 21.8, "highest_NQR_line_MHz": 6.43}, "Te": {"Vzz_1e21_V_per_m2": 6.7, "asymmetry": 0.99}, "S": {"Vzz_1e21_V_per_m2": 2.95, "asymmetry": 0.3, "isotope": "33S", "quadrupole_coupling_size_MHz": 4.96, "highest_NQR_line_MHz": 2.51}}}, "ground_state": {"method": "r²SCAN+rVV10", "program": "dft", "energy_above_hull_meV_per_atom": 48, "magnetic_order": "none"}, "notes_on_the_results": {"notes": ["By Löwdin's projections, Cu's d orbitals hold 9.73 electrons, and dxy + dx²−y² − (dxz + dyz)/2 − dz² is −0.04, with z along the axis of Vzz. These counts move charge from anions to cations, so they compare only between sites with like neighbours, and to about 0.03 electron. A positive imbalance makes Vzz more positive, but uneven p orbitals, which aren't counted, often outweigh it.", "At Tl, Zr, Te and S, a coarser mesh of k-points may change the gradient by up to a quarter, or by 0.04 × 10²¹ V/m² where it is small.", "Where the asymmetry is near 1, Vzz's sign and axis say little."]}, "run_times": {"this_property": ["r²SCAN+rVV10 single point with electric field gradients, 2 runs (12 atoms): 19 s (320 k-points) and 23 s (648 k-points) on 16 vCPUs (Intel Xeon).", "r²SCAN+rVV10 single point (12 atoms, 320 k-points): 40 s on 16 vCPUs (Intel Xeon).", "Together these used 22 vCPU-minutes."]}}